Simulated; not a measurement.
{"formula": "LiBaBiSe3", "space_group": "P2_1/m", "property": "spin–orbit splittings at the band edges", "method": {"name": "r²SCAN with spin–orbit coupling", "program": "dft", "known_error": "In our tests on 11 semiconductors with no atom heavier than tellurium, r²SCAN's split-off energies were typically 5% under the measured ones (in Carrier and Wei, arXiv:cond-mat/0403409), while its gaps are usually too narrow, and its spin splittings have had only one test against measurement (Sakano et al., arXiv:1205.3005)."}, "notes": ["The bands, and so the gap, were made self-consistent with spin–orbit coupling, with no atom moved.", "The crystal has an inversion, which with time reversal keeps every level twofold, so no band's spins are split.", "Coordinates of k are in the reciprocal axes of the conventional cell.", "The remaining notes are on the crystal's structure and ground state.", "Without spin–orbit coupling, the gap in r²SCAN+rVV10 of a compound of Pb, Bi or Po can be far wider than the real one, as it is in PbTe and Bi₂Te₃.", "With spin–orbit coupling a gap in r²SCAN+rVV10 is usually too narrow, so it needn't be nearer the real one than the gap without."], "structure": {"cell": {"a": 8.87, "b": 4.285, "c": 9.272, "beta": 104.97}, "sites": [["Li", "2e", 0.0881, 0.25, 0.0932], ["Ba", "2e", 0.1967, 0.25, 0.7462], ["Bi", "2e", 0.6735, 0.25, 0.6575], ["Se", "2e", 0.1071, 0.25, 0.3733], ["Se", "2e", 0.5525, 0.25, 0.328], ["Se", "2e", 0.7939, 0.25, 0.9803]], "relaxed_in": "r²SCAN+rVV10", "starting_structure": "a calculated one from the Alexandria database"}, "values": {"r²SCAN_gap_without_the_coupling_eV": 1.82, "r²SCAN_gap_with_the_coupling_eV": 1.24, "valence_top_at": "near k = (0.46, 0, 0.13)", "conduction_bottom_at": "zone-boundary point k = (0.5, 0, −0.5)", "valence_spin_splitting_meV": 0, "valence_spin_splitting_coefficient_α_eV_Å": 0, "conduction_spin_splitting_meV": 0, "conduction_spin_splitting_coefficient_α_eV_Å": 0}, "ground_state": {"method": "r²SCAN+rVV10", "program": "dft", "energy_above_hull_meV_per_atom": 18, "magnetic_order": "none"}, "notes_on_the_results": {"notes": ["Without the coupling, neither edge is a threefold level that lies clear of the other bands, so no split-off energy is given."]}, "run_times": {"this_property": ["r²SCAN single point, 2 runs (12 atoms): 11 s (30 k-points) and 42 s (120 k-points) on 4 vCPUs (Intel Xeon).", "r²SCAN single point with band energies (12 atoms, 30 k-points, bands at 85 k-points): 11 s on 16 vCPUs (Intel Xeon).", "r²SCAN single point with band energies, 3 runs (12 atoms, 30 k-points): from 15 s (bands at 11 k-points) to 27 s (bands at 26 k-points) on 4 vCPUs (Intel Xeon), summing to 61 s.", "r²SCAN+SOC single point with band energies (12 atoms, 30 k-points, with a search for the band edges over many further k-points): 20 s on 16 vCPUs (Intel Xeon).", "Together these used 16 vCPU-minutes."]}}